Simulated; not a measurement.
{"formula": "Li3La2NpSe6", "space_group": "C2/m", "property": "refractive index and optical absorption", "method": {"name": "r²SCAN+rVV10 by independent particles, moved to HSE06's gap, without excitons, local fields, phonons or spin–orbit coupling", "program": "dft", "known_error": "We have no test on magnets, and in our tests on 54 other crystals with direct gaps over 1.2 eV, it missed the refractive index measured below the gap by 3% on average."}, "notes": ["Spin–orbit coupling, which is left out, splits a partly filled f shell, and may change the gap and this spectrum markedly.", "The onsets share the error of HSE06's gap. We have no test on such magnets, and in our tests on four magnetic dioxides of actinides HSE06 missed the measured gap by 0.3 eV on average.", "The remaining notes are on the crystal's structure and ground state.", "A partly filled 5f shell has several states in r²SCAN, and a calculation can end in one that is up to 0.1 eV per atom above the lowest, with another gap and another ranking of the magnetic orders.", "The ground state's moments on neptunium are the spins alone, without the orbital moments that spin–orbit coupling brings. The real moments on neptunium, and their order, may be quite different, or they may vanish.", "r²SCAN puts the filled 5f levels of neptunium too high and the empty ones too low, so the real gap may be much wider than r²SCAN's.", "With spin–orbit coupling a gap in r²SCAN+rVV10 is usually too narrow, so it needn't be nearer the real one than the gap without.", "r²SCAN+rVV10 can choose the wrong magnetic order, or give one to a crystal that really has none."], "caution": "Some of these results are doubtful; see the notes after them.", "values": {"refractive_index_at_long_wavelengths": 2.5, "electronic_permittivity": 6.26, "refractive_index_at_589_nm": 2.84, "refractive_index_at_589_nm_by_polarisation": {"perpendicular to the ab plane": 2.54, "at 25° from a": 2.98, "at 25° from b": 3.01}, "birefringence_at_long_wavelengths": 0.186, "birefringence_at_589_nm": 0.461, "abbe_number": null, "onset_of_direct_absorption_at_1_per_μm_eV": 2.11, "onset_above_band_gap_eV": 0.2, "onset_of_direct_absorption_at_10_per_μm_eV": 2.7, "direct_absorption_at_589_nm_per_μm": 0.89, "efficiency_of_an_ideal_solar_cell_0.5_μm_thick_by_direct_absorption_percent": 18.6}, "structure": {"cell": {"a": 7.353, "b": 12.75, "c": 6.886, "beta": 110.73}, "sites": [["Li", "2a", 0, 0, 0], ["Li", "4g", 0, 0.3391, 0], ["La", "4h", 0, 0.1671, 0.5], ["Np", "2d", 0, 0.5, 0.5], ["Se", "4i", 0.2584, 0, 0.7595], ["Se", "8j", 0.2503, 0.3364, 0.7613]], "relaxed_in": "r²SCAN+rVV10", "starting_structure": "a calculated one from the Alexandria database"}, "ground_state": {"method": "r²SCAN+rVV10", "program": "dft", "energy_above_hull_meV_per_atom": 32, "magnetic_order": "antiferromagnetic"}, "notes_on_the_results": {"notes": ["Every transition is moved up by 0.81 eV, which makes the least direct gap 2.03 eV, as in HSE06. The band gap in HSE06 is 1.91 eV, and without phonons nothing is absorbed between the two. The spectrum's run in the DFT code moved the transitions up by 0.79 eV, and our own script moved them from there to HSE06's direct gap, keeping their dipoles and finding the change in ε₁ by the Kramers–Kronig relation.", "The transition across r²SCAN+rVV10's least direct gap is weak: its Kane energy 2|p|²/m is 0.05 eV, as a mean over polarisations. The first transition at that point whose mean Kane energy is 1 eV or more lies 1.68 eV higher.", "Some polarisation reaches 1 per μm at 2.06 eV, and at 2.30 eV all of them do, a spread of 0.24 eV. The first polarisation lies at 43° from a and the last perpendicular to the ab plane, 88° apart.", "Up to 9 eV, the mean ε₂, smoothed by 0.1 eV, has peaks of 2.3 at 2.9 eV, 7.3 at 5.1 eV and 11 at 7.1 eV.", "Light of 589 nm lies above the direct gap, so the index there is the real part of a complex one, which we haven't tested and which can change fast with the wavelength. The mean index rises by 0.1450 from 656 to 486 nm, for an Abbe number of 12.7, which doesn't count, since the crystal absorbs at or near those wavelengths.", "The mean indices, the absorption, its onsets and the efficiency are from n and k averaged over the three principal polarisations, whose permittivities are the eigenvalues of the complex tensor. The electronic permittivity is the mean of those eigenvalues in the static limit, and so needn't be the mean index squared. At 589 nm the three polarisations have indices of 2.54, 2.98 and 3.00, and coefficients 4πk/λ of 0.10, 1.8 and 0.78 per μm. The onsets that are given for single polarisations are for linear ones, which needn't be these. Where the polarisations differ much, a real film or powder can be far from their mean, depending on its grains' size and orientation.", "Sunlight (AM1.5G) offers 16.6 mA/cm² above the band gap of 1.91 eV, of which a film 500 nm thick on a mirror, with no reflection at its front, absorbs 12.6 by direct transitions. With only the radiative loss of a perfect absorber with that gap, a film's efficiency would be 18.6%.", "In a magnet one shift for all transitions is crude, and those within an ion's own shell, which colour many such crystals, are missing. With Np, spin–orbit coupling could lower the edge by anything from almost nothing to about 1.2 eV, and no value from this spectrum is corrected for that. If p, d or f levels of Np form a band edge, spin–orbit coupling mixes them, which can brighten a weak or forbidden transition, though not one that parity forbids, and can shrink the spread between polarisations. r²SCAN+rVV10 misplaces the f levels of La and Np, so the transitions from or to them are unreliable.", "The HSE06 gap to which the spectrum is moved is itself unsure. Another state of the electrons lies only 0.3 meV per atom above the one that is taken, and has a gap of about 1.8 eV, so the shift hangs on a very small difference in energy.", "The remaining notes are on the crystal's structure and ground state.", "The ground state's band edges weren't searched for again with spin–orbit coupling, so its gap with that may be too wide.", "A run with spin–orbit coupling can settle in several states, so it was started both afresh and from the saved density of a run without the coupling. The start from the density gives the values with the coupling, since it ended 17 meV per Np atom below the fresh start, which had a gap of 0.81 eV. These starts can't rule out a still lower state. Each run that read the density was on the DFT code, and its time includes a repeat of the run that saved it."]}, "run_times": {"this_property": ["HSE06 single point with band energies, 2 runs (24 atoms, 18 k-points, bands at 6 k-points, spin-polarised): 21 to 37 min each on 32 vCPUs (Intel Xeon).", "PBEsol+U single point, with its SCF unconverged (24 atoms, 4 k-points, spin-polarised): 1.9 min on 4 vCPUs (Intel Xeon).", "PBEsol+U single point, 2 runs (24 atoms, 4 k-points, spin-polarised): 23 s to 2.9 min each on 4 vCPUs (Intel Xeon).", "PBEsol+U search for the lowest filling of the orbitals (24 atoms, 4 k-points, spin-polarised, light settings): 5.5 min on 4 vCPUs (Intel Xeon).", "r²SCAN+rVV10 single point with independent-particle optics, 2 runs (24 atoms, 80 k-points, spin-polarised): 4.2 min (1 k-point for the optics, 108 empty bands) and 70 min (182 empty bands, k·p interpolation between the k-points) on 16 vCPUs.", "Together these used 52 vCPU-hours.", "Of these, the runs added for an absorption spectrum (methods run: r²SCAN+rVV10) used 20 vCPU-hours.", "A calculation may also rest on runs that weren't added for it."]}}